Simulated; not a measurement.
{"material": "amorphous SiO₂/largely crystalline HfO₂ with an oxide layer of 75% Al and 25% W", "family": "dipole layers between amorphous silica and largely crystalline hafnia", "design": {"dopant": "W", "codopant": "Al", "share": 75}, "added_cations_1e14_per_cm2": {"Al": 5.44, "W": 1.81}, "method": "Learned potentials made this structure. NEP89 quenched the two films, and PET-MAD relaxed them, and then, with every mass set to 25 u, melted the middle of the stack at 5000 K, held it at 3200 K for 4.5 ps, cooled it to 1400 K in 9 ps and then to 100 K, and relaxed it. r²SCAN at 500 eV (PAW, Γ point, dipole correction) then relaxed it for up to 12 steps, towards 0.12 eV/Å. Atoms tagged 0 stayed where the potentials put them, and those tagged 2 moved as one body. The undoped stacks' and crystalline oxides' values were calculated beforehand in the DFT code, with the same PAW files. A threshold shift is the vacuum step of a blank, which is the same stack with a layer of HfO₂, less this stack's.", "check_against_measurements": "This method missed its check: for six elements, differences between mean shifts were 0.32 V off, where 0.25 was allowed and predicting no change gives 0.44. That supports a large change's direction, and not its size. The other quantities are unchecked. Measured with Al alone, in other stacks: +40 mV for each 10¹⁴/cm² (Suarez-Segovia et al., IEEE Electron Device Letters), and +0.12 V for 0.56 nm of its oxide (Zheng et al., IEEE Transactions on Electron Devices, 2022). No measured shift was compared for W.", "limits": "There is no silicon channel, gate metal or fixed charge, and the layer was put at the interface by hand. The potentials have no explicit long-range electrostatics. PET-MAD's energies favour large dipoles more than r²SCAN's do, so it probably exaggerates differences between layers. The slab's free faces can set its gap. The melt's height is fixed by an assumed volume for each oxide, which the added thickness mostly repeats.", "note": "This is one small glass. Its step scatters from glass to glass by 0.6 to 1.2 V, depending on the layer, so only the mean of many is a prediction. A state's shares are as the DFT code divides it among the atoms, and another division would give other shares.", "zero_of_the_shifts": "The blank only adds HfO₂ to HfO₂, which should shift nothing, yet its vacuum step lies 0.26 ± 0.05 V from that of the stack with no layer, for an unknown cause. So the zero of these shifts is unsure by about that much, and those from the blank were mostly more negative than the measured ones.", "threshold_shift_of_all_cells_V": {"mean": 0.065, "standard_error": 0.077, "cells": 125, "mean_from_the_stack_with_no_layer": 0.329}, "r2SCAN": {"vacuum_step_hafnia_less_silica_eV": -2.041, "slab_gap_eV": 2.794, "highest_filled_state_shares": {"O": 0.94, "Si": 0.0, "Hf": 0.02, "W": 0.0, "Al": 0.03}, "lowest_empty_state_shares": {"O": 0.39, "Si": 0.0, "Hf": 0.08, "W": 0.53, "Al": 0.0}, "threshold_shift_V": 1.244, "largest_force_left_eV_per_angstrom": 0.074, "dopants": {"Al": {"effective_coordination_number": 4.04, "oxygen_bond_angstrom": 1.78, "share_of_its_oxygens_on_Si": 0.3, "share_of_its_oxygens_on_Hf": 0.7}, "W": {"effective_coordination_number": 5.02, "oxygen_bond_angstrom": 1.866, "share_of_its_oxygens_on_Si": 0.18, "share_of_its_oxygens_on_Hf": 0.73}}, "Si_O_Si_bridges": 42, "oxygens_on_one_Si": 12, "O_O_bonds": 0}, "structure_from_the_learned_potentials": {"cell_angstrom": [10.5, 10.5, 29.0], "elements": "O Si O O Si O O O Si O O O Si Si O O Si O O Si Si Si O O O O O O O Si Si O O Si O Si Si O Si O O O O O O O Si O O Si O Si O Si O Si O O O Si O O O Si O O Si Si O O O O O O Hf O O Hf O Hf O Hf O O Hf O O O O O O Hf O O Hf Hf O O Hf O Hf O O O O O O Hf Hf Hf O Hf O Hf Hf O Hf O O O O Hf O O O Hf Hf O O Hf O O O Hf O O Hf O O O Hf O O O W Al O O O O O O W Al O O Al Al O O O O Al O O O Al", "tags": "11101001111001111000000001101101110011010000100011111010011010010000101122212222121121212211212111112211211111222112112211221221122212111222122111111111111111111111111", "positions_angstrom": [[9.877, 7.584, 12.291], [9.758, 9.187, 11.987], [5.923, 6.093, 9.159], [5.727, 4.44, 7.352], [6.01, 8.335, 10.985], [9.86, 3.636, 5.952], [4.069, 10.345, 7.69], [7.392, 7.83, 10.31], [0.694, 2.548, 15.678], [7.039, 3.92, 9.782], [8.844, 5.044, 18.252], [3.89, 1.062, 5.348], [5.192, 7.603, 6.136], [6.04, 1.022, 10.972], [0.751, 4.667, 9.723], [3.175, 5.862, 9.216], [1.556, 6.015, 9.35], [2.062, 2.992, 5.701], [9.553, 6.292, 6.11], [6.739, 4.906, 8.509], [4.602, 10.347, 6.145], [10.162, 10.208, 6.578], [0.714, 2.523, 7.888], [4.682, 3.587, 5.264], [3.867, 2.398, 7.607], [8.565, 9.804, 12.902], [1.704, 3.093, 11.511], [0.279, 1.008, 5.78], [8.885, 2.25, 8.968], [8.465, 8.626, 9.398], [3.622, 2.554, 5.987], [1.36, 6.969, 10.692], [5.128, 1.693, 12.078], [8.576, 9.676, 14.511], [6.201, 0.14, 6.313], [4.479, 6.776, 8.98], [0.73, 6.7, 12.21], [0.608, 1.252, 10.283], [4.22, 1.172, 8.632], [3.118, 1.258, 9.846], [7.399, 4.626, 5.376], [4.439, 8.884, 5.438], [8.222, 4.952, 7.823], [5.248, 6.187, 5.341], [5.623, 1.287, 9.396], [1.017, 6.368, 7.817], [5.783, 4.693, 5.759], [9.318, 7.638, 8.446], [2.57, 7.44, 16.292], [0.406, 4.017, 11.179], [2.587, 0.895, 12.45], [2.048, 1.576, 11.02], [0.637, 9.828, 12.408], [8.778, 4.847, 6.276], [6.049, 9.914, 11.162], [7.301, 9.563, 6.816], [8.658, 9.953, 6.037], [0.323, 5.144, 12.308], [7.605, 8.354, 14.77], [10.303, 7.266, 7.201], [7.517, 1.661, 11.111], [10.142, 0.188, 8.132], [4.367, 7.405, 7.506], [8.172, 2.865, 10.28], [7.586, 9.566, 8.418], [0.325, 8.695, 6.548], [10.347, 1.604, 8.899], [0.586, 2.57, 6.273], [9.403, 3.432, 11.163], [6.732, 8.081, 6.413], [9.405, 9.426, 10.427], [4.663, 7.906, 10.168], [8.676, 9.438, 21.722], [5.176, 6.715, 21.921], [1.677, 8.189, 23.307], [3.433, 8.08, 20.154], [3.418, 1.793, 23.731], [10.423, 0.352, 22.201], [5.169, 4.185, 21.724], [10.423, 5.601, 22.208], [9.76, 10.075, 17.581], [5.178, 8.188, 23.311], [1.769, 10.24, 17.858], [3.305, 4.913, 15.819], [6.924, 0.351, 22.208], [1.01, 7.829, 18.641], [6.922, 1.79, 23.736], [6.902, 0.374, 20.175], [10.426, 9.484, 23.674], [1.674, 6.714, 21.919], [9.939, 1.985, 16.584], [7.274, 6.608, 18.376], [1.673, 1.465, 21.915], [0.898, 1.56, 14.467], [8.67, 2.937, 23.312], [0.346, 1.222, 18.347], [0.157, 2.91, 19.539], [3.256, 0.486, 20.17], [0.875, 8.878, 16.512], [7.276, 10.116, 17.595], [1.67, 2.937, 23.308], [6.929, 9.484, 23.684], [5.048, 4.465, 17.47], [1.372, 5.117, 17.938], [3.426, 7.045, 23.731], [8.018, 0.485, 15.236], [3.332, 5.351, 20.141], [5.081, 4.56, 19.48], [3.852, 2.919, 16.525], [2.092, 9.329, 19.696], [10.422, 1.79, 23.732], [3.424, 5.602, 22.206], [8.675, 6.715, 21.92], [4.47, 6.464, 16.734], [1.864, 4.054, 19.615], [8.673, 1.468, 21.918], [1.58, 5.821, 15.304], [10.46, 10.487, 20.016], [3.428, 9.487, 23.682], [10.427, 7.042, 23.735], [8.657, 1.63, 18.595], [8.37, 9.725, 19.361], [5.181, 9.435, 21.726], [5.174, 1.464, 21.922], [6.433, 2.901, 19.527], [8.677, 8.188, 23.308], [6.923, 5.6, 22.209], [0.167, 5.601, 20.066], [10.04, 9.262, 15.08], [3.423, 0.351, 22.205], [6.914, 4.233, 23.685], [1.68, 9.436, 21.721], [4.742, 8.798, 16.466], [5.17, 2.939, 23.31], [6.95, 8.185, 19.703], [1.863, 2.412, 16.924], [8.426, 3.458, 19.57], [8.664, 4.187, 21.727], [6.928, 7.041, 23.736], [1.67, 4.186, 21.725], [5.064, 1.232, 19.485], [10.416, 4.233, 23.681], [3.419, 4.236, 23.682], [3.612, 2.974, 19.209], [10.475, 6.333, 18.357], [5.15, 8.344, 19.944], [2.1, 9.597, 15.006], [6.082, 7.626, 12.478], [4.051, 2.173, 14.795], [6.999, 5.306, 19.992], [1.63, 6.827, 13.572], [0.612, 4.094, 15.271], [6.402, 7.105, 14.206], [3.741, 8.852, 15.017], [9.032, 7.622, 18.591], [7.04, 5.554, 14.004], [5.543, 10.079, 17.266], [4.214, 1.076, 13.394], [0.077, 6.783, 16.47], [4.589, 7.101, 14.659], [5.166, 6.707, 18.729], [4.987, 1.329, 17.409], [1.445, 0.13, 13.68], [4.489, 9.951, 13.925], [4.979, 9.774, 18.891], [6.501, 6.649, 16.462], [8.527, 0.754, 16.878]]}, "structure_after_r2SCAN": {"cell_angstrom": [10.5, 10.5, 29.0], "elements": "O Si O O Si O O O Si O O O Si Si O O Si O O Si Si Si O O O O O O O Si Si O O Si O Si Si O Si O O O O O O O Si O O Si O Si O Si O Si O O O Si O O O Si O O Si Si O O O O O O Hf O O Hf O Hf O Hf O O Hf O O O O O O Hf O O Hf Hf O O Hf O Hf O O O O O O Hf Hf Hf O Hf O Hf Hf O Hf O O O O Hf O O O Hf Hf O O Hf O O O Hf O O Hf O O O Hf O O O W Al O O O O O O W Al O O Al Al O O O O Al O O O Al", "tags": "11101001111001111000000001101101110011010000100011111010011010010000101122212222121121212211212111112211211111222112112211221221122212111222122111111111111111111111111", "positions_angstrom": [[9.712, 7.604, 12.107], [9.604, 9.222, 11.89], [5.927, 6.104, 9.156], [5.727, 4.44, 7.352], [5.941, 8.426, 10.968], [9.86, 3.636, 5.952], [4.069, 10.345, 7.69], [7.343, 7.902, 10.342], [0.171, 2.74, 15.405], [7.052, 3.944, 9.797], [8.222, 5.344, 18.007], [3.89, 1.062, 5.348], [5.192, 7.603, 6.136], [5.987, 1.118, 10.967], [0.726, 4.718, 9.712], [3.175, 5.864, 9.239], [1.558, 6.047, 9.333], [2.062, 2.992, 5.701], [9.553, 6.292, 6.11], [6.739, 4.906, 8.509], [4.602, 10.347, 6.145], [10.162, 10.208, 6.578], [0.714, 2.523, 7.888], [4.682, 3.587, 5.264], [3.867, 2.398, 7.607], [8.324, 9.79, 12.708], [1.73, 3.161, 11.452], [0.279, 1.008, 5.78], [8.886, 2.248, 9.013], [8.436, 8.615, 9.378], [3.622, 2.554, 5.987], [1.325, 7.058, 10.623], [5.022, 1.843, 12.002], [8.252, 9.79, 14.313], [6.201, 0.14, 6.313], [4.479, 6.776, 8.98], [0.626, 6.82, 12.099], [0.591, 1.29, 10.292], [4.22, 1.172, 8.632], [3.109, 1.243, 9.835], [7.399, 4.626, 5.376], [4.439, 8.884, 5.438], [8.222, 4.952, 7.823], [5.248, 6.187, 5.341], [5.622, 1.358, 9.378], [1.017, 6.368, 7.817], [5.783, 4.693, 5.759], [9.318, 7.638, 8.446], [1.975, 7.539, 16.24], [0.41, 4.071, 11.166], [2.475, 0.949, 12.419], [2.034, 1.633, 10.97], [0.454, 9.882, 12.352], [8.778, 4.847, 6.276], [5.922, 10.01, 11.146], [7.301, 9.563, 6.816], [8.658, 9.953, 6.037], [0.38, 5.23, 12.275], [7.431, 8.394, 14.675], [10.303, 7.266, 7.201], [7.475, 1.724, 11.16], [10.142, 0.188, 8.132], [4.367, 7.405, 7.506], [8.176, 2.894, 10.31], [7.586, 9.566, 8.418], [0.325, 8.695, 6.548], [10.347, 1.604, 8.899], [0.586, 2.57, 6.273], [9.412, 3.474, 11.194], [6.732, 8.081, 6.413], [9.367, 9.498, 10.33], [4.63, 7.945, 10.128], [8.036, 9.741, 21.462], [4.536, 7.018, 21.662], [1.037, 8.492, 23.047], [2.811, 8.377, 19.932], [2.778, 2.096, 23.471], [9.783, 0.656, 21.941], [4.529, 4.488, 21.465], [9.783, 5.904, 21.948], [9.129, 10.337, 17.396], [4.538, 8.491, 23.052], [1.186, 10.53, 17.621], [2.736, 5.133, 15.6], [6.284, 0.654, 21.948], [0.407, 8.111, 18.408], [6.282, 2.094, 23.476], [6.299, 0.683, 19.915], [9.786, 9.787, 23.414], [1.034, 7.017, 21.659], [9.401, 2.136, 16.247], [6.659, 6.894, 18.197], [1.033, 1.768, 21.655], [0.532, 1.769, 14.212], [8.03, 3.24, 23.052], [-0.28, 1.498, 18.076], [-0.471, 3.182, 19.29], [2.621, 0.782, 19.917], [0.521, 9.088, 16.31], [6.658, 10.395, 17.327], [1.031, 3.24, 23.048], [6.289, 9.787, 23.424], [4.508, 4.736, 17.233], [0.707, 5.367, 17.655], [2.786, 7.348, 23.471], [7.566, 0.585, 14.926], [2.688, 5.635, 19.875], [4.451, 4.844, 19.238], [3.311, 3.194, 16.32], [1.466, 9.613, 19.467], [9.783, 2.093, 23.472], [2.784, 5.904, 21.946], [8.035, 7.018, 21.66], [3.868, 6.718, 16.504], [1.226, 4.343, 19.344], [8.033, 1.771, 21.659], [1.0, 5.985, 15.15], [9.822, 10.795, 19.777], [2.788, 9.79, 23.423], [9.787, 7.345, 23.476], [8.031, 1.988, 18.242], [7.755, 9.998, 19.098], [4.541, 9.738, 21.466], [4.534, 1.767, 21.662], [5.807, 3.195, 19.29], [8.037, 8.491, 23.049], [6.283, 5.903, 21.95], [-0.439, 5.891, 19.805], [9.755, 9.566, 14.891], [2.783, 0.654, 21.945], [6.274, 4.536, 23.426], [1.04, 9.739, 21.462], [4.16, 8.942, 16.37], [4.53, 3.242, 23.051], [6.319, 8.476, 19.484], [1.301, 2.659, 16.677], [7.803, 3.728, 19.293], [8.025, 4.49, 21.468], [6.288, 7.344, 23.477], [1.031, 4.489, 21.465], [4.453, 1.517, 19.235], [9.776, 4.536, 23.422], [2.779, 4.539, 23.423], [2.996, 3.274, 18.914], [9.838, 6.629, 18.092], [4.518, 8.633, 19.689], [1.869, 9.788, 14.85], [5.9, 7.768, 12.476], [3.679, 2.498, 14.607], [6.372, 5.589, 19.763], [1.36, 7.1, 13.527], [0.009, 4.28, 15.009], [6.094, 7.217, 14.22], [3.508, 9.102, 14.751], [8.409, 7.914, 18.374], [6.658, 5.641, 13.983], [4.929, 10.338, 17.021], [4.063, 1.334, 13.33], [-0.546, 7.052, 16.238], [4.187, 7.363, 14.458], [4.55, 6.977, 18.501], [4.396, 1.586, 17.174], [1.182, 0.318, 13.56], [4.462, 10.305, 14.03], [4.37, 10.069, 18.66], [5.976, 6.902, 16.264], [7.944, 0.966, 16.578]]}, "run_times": ["melt and quench of 2 cells with the learned potential PET-MAD, 64 runs (167 atoms): 2,477 to 5,431 s each on 4 vCPUs (AMD EPYC, Intel Xeon).", "r²SCAN relaxation, 128 runs (167 atoms): 90 to 1,024 s each on 16 vCPUs (AMD EPYC, Intel Xeon).", "HSE06 single point, 4 runs (167 atoms): 403 to 511 s each on 16 vCPUs (AMD EPYC)."]}